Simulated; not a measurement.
{"formula": "WSe2", "space_group": "P-6m2", "property": "electronic permittivity and Born charges", "method": {"name": "HSE06 perturbation theory, with the ions held, on the structure from r²SCAN+rVV10", "program": "dft", "known_error": "In our tests of HSE06 on 19 crystals without moments, the electronic permittivity was typically 2% from the measured one, and at worst 35% too low."}, "notes": ["The indices and the reflectance, at normal incidence, hold well below the gap and above the vibrations, and the polarisability is by Clausius and Mossotti's relation. A single permittivity is a mean over directions, and the single index and the reflectance follow from the mean electronic permittivity. The principal indices are listed lowest first, and the birefringence is their spread.", "Tensors have x along a and y in the plane of a and b, and a Born tensor is that of the atom at its site's listed position, with a row for each direction of the field.", "The structure's stability wasn't tested in HSE06.", "The values leave out spin–orbit coupling.", "The remaining notes are on the crystal's structure and ground state.", "The gap in r²SCAN+rVV10 is typically 20 to 30% too narrow, by our tests.", "With spin–orbit coupling a gap in r²SCAN+rVV10 is usually too narrow, so it needn't be nearer the real one than the gap without."], "caution": "Some of these results are doubtful; see the notes after them.", "values": {"electronic_permittivity": 9.92, "refractive_index": 3.15, "principal_refractive_indices": [2.076, 3.568, 3.568], "birefringence": 1.492, "reflectance_below_the_gap": 0.268, "electronic_polarisability_Å3_per_formula_unit": 12.1, "electronic_permittivity_tensor": [[12.7, 0, 0], [0, 12.7, 0], [0, 0, 4.31]], "born_charges_e": [{"site": "W", "mean": -0.92, "tensor": [[-1.19, 0, 0], [0, -1.19, 0], [0, 0, -0.39]]}, {"site": "Se", "mean": 0.46, "tensor": [[0.59, 0, 0], [0, 0.59, 0], [0, 0, 0.19]]}]}, "measured": ["Measured on WSe2 (P63/mmc): refractive index 4.5 (at 589 nm, only one index listed).", "Measured on WSe2 (P63/mmc): refractive index 4.5.", "Measured on WSe2 (layered, uniaxial, P63/mmc): size of the birefringence 1.34 (at 1550 nm, optically negative, spectroscopic ellipsometry)."], "structure": {"cell": {"a": 3.297, "c": 7.185}, "sites": [["W", "1a", 0, 0, 0], ["Se", "2h", "1/3", "2/3", 0.2319]], "relaxed_in": "r²SCAN+rVV10", "starting_structure": "a calculated one from the Alexandria database"}, "ground_state": {"method": "r²SCAN+rVV10", "program": "dft", "energy_above_hull_meV_per_atom": 27, "magnetic_order": "none"}, "notes_on_the_results": {"notes": ["Where the gap without exact exchange is narrow or closed, as it is here, HSE06's electronic permittivity can be far off.", "The remaining notes are on the crystal's structure and ground state.", "In a separate calculation of its elastic constants at 0 K, a strain lowered the structure's energy, so it came out mechanically unstable. These values are for it undistorted.", "The crystal lies 27 meV per atom above another structure of this formula, a measured one (COD 9012193) in space group P6_3/mmc."]}, "run_times": {"this_property": ["HSE06 single point (3 atoms, 81 k-points): 4 s on 16 vCPUs (AMD EPYC).", "HSE06 DFPT permittivity and Born charges with their ground state (3 atoms, 81 k-points, 1,584-point k-mesh for the field's response in a reduced basis, 4,320-point k-mesh for the sum of the electric susceptibility, 32-point k-mesh for the exact exchange in that response): 6.5 min on 16 vCPUs (AMD EPYC).", "Together these used 1.8 vCPU-hours."]}}